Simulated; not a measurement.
{"formula": "Tl2US4", "space_group": "Pbam", "property": "band gap", "method": {"name": "HSE06, without phonons or spin–orbit coupling, but for the values that name the coupling", "program": "dft", "known_error": "In our three tests on gaps that end in an empty f level, HSE06 without spin–orbit coupling lay 0 to 1.1 eV above the measured optical gap."}, "notes": ["The change that spin–orbit coupling makes to the gap is from HSE06 made self-consistent with it.", "Coordinates of k are in the reciprocal axes of the conventional cell.", "The remaining notes are on the crystal's structure and ground state.", "The ground state's two gaps alone don't show whether spin–orbit coupling has inverted the bands."], "structure": {"cell": {"a": 8.135, "b": 11.665, "c": 4.04}, "sites": [["Tl", "4g", 0.0795, 0.3287, 0], ["U", "2b", 0, 0, 0.5], ["S", "4g", 0.1839, 0.0626, 0], ["S", "4h", 0.1339, 0.8114, 0.5]], "relaxed_in": "r²SCAN+rVV10", "starting_structure": "a calculated one from the Open Quantum Materials Database"}, "values": {"band_gap_eV": 1.32, "gap_type": "indirect", "valence_top_at": "Γ", "conduction_bottom_at": "zone-boundary point k = (0.5, 0.5, 0.5)", "least_direct_gap_eV": 1.39, "least_direct_gap_at": "zone-boundary point k = (0, 0, 0.5)", "band_gap_with_spin_orbit_eV": 0.99, "least_direct_gap_with_spin_orbit_eV": 1.07}, "ground_state": {"method": "r²SCAN+rVV10", "program": "dft", "energy_above_hull_meV_per_atom": 41, "band_gap_eV": 0.69, "band_gap_with_spin_orbit_eV": 0.41, "magnetic_order": "none"}, "run_times": {"this_property": ["HSE06 single point with band energies (14 atoms, 48 k-points, bands at 2 k-points): 68 s on 32 vCPUs (Intel Xeon).", "HSE06 single point with band energies, 2 runs (14 atoms): 2.7 min (30 k-points, bands at 8 k-points) and 3.0 min (8 k-points, bands at 6 k-points) on 16 vCPUs.", "HSE06+SOC single point with band energies (14 atoms, 30 k-points, bands at 3 k-points): 63 min on 16 vCPUs (Intel Xeon).", "Together these used 19 vCPU-hours."]}}